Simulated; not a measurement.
{"formula": "BaZnIn2Sn", "space_group": "Imm2", "property": "Mössbauer parameters", "of": {"nucleus": "119Sn"}, "method": {"name": "r²SCAN", "program": "dft", "known_error": "In our tests its isomer shifts missed 27 measured ones by 0.12 mm/s on average, and its splittings were typically a quarter off, and too large for tin(II)."}, "notes": ["The parameters are for atoms at rest. Velocities are for the γ ray of 23.87 keV. The splitting has the sign of eQVzz, for the excited level's tabulated quadrupole moment Q of −132 mb (Stone, IAEA, INDC(NDS)-0833, 2021).", "The isomer shift is against CaSnO₃ or SnO₂, from the density at the nucleus by a straight line that is fitted to the measured shifts of 27 sites. How well it ranks similar crystals hasn't been tested.", "Spin–orbit coupling is left out, which can move the gradients at and beside In and Sn. In our tests it moved some heavy elements' by next to nothing, and Bi's in Bi₂Se₃ by over half."], "caution": "The crystal's structure or ground state is in some doubt; see the notes after the results.", "values": {"sites": {"Sn": {"isomer_shift_mm_per_s": 2.25, "quadrupole_splitting_mm_per_s": 1.23, "Vzz_1e21_V_per_m2": -14.5, "asymmetry": 0.41, "Vzz_axis": "along c"}}}, "structure": {"cell": {"a": 4.845, "b": 4.898, "c": 11.699}, "sites": [["Ba", "2a", 0, 0, 0], ["Zn", "2a", 0, 0, 0.3795], ["In", "2a", 0, 0, 0.6072], ["In", "2b", 0, 0.5, 0.2594], ["Sn", "2b", 0, 0.5, 0.757]], "relaxed_in": "r²SCAN", "starting_structure": "a calculated one from the Alexandria database"}, "ground_state": {"method": "r²SCAN", "program": "dft", "energy_above_hull_meV_per_atom": 21, "magnetic_order": "none"}, "notes_on_the_results": {"notes": ["By Löwdin's projections, Sn's valence shell holds 1.47 s and 2.81 p electrons, of which the p orbital along the axis of Vzz holds 1.07 electrons, and the two across it 0.87 each on average. These counts move charge from anions to cations, so they compare only between sites with like neighbours, and to about 0.03 electron. In our tests an imbalance of under 0.2 electron followed the gradient poorly. In a few test crystals an s electron was worth about +3.6 mm/s of shift, and a p electron −0.4.", "The remaining notes are on the crystal's structure and ground state.", "Another structure of this formula, one built by analogy with a form of BaAgIn₂Sn, in space group I4mm, lies 14 meV per atom below the crystal."]}, "run_times": {"this_property": ["r²SCAN single point with electric field gradients (5 atoms, 3,087 k-points): 17 s on 16 vCPUs (AMD EPYC).", "r²SCAN single point with electric field gradients (5 atoms, 1,600 k-points): 47 s on 4 vCPUs (Intel Xeon).", "r²SCAN single point (5 atoms, 600 k-points): 30 s on 4 vCPUs (Intel Xeon).", "Together these used 9.7 vCPU-minutes."]}}